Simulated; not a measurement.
{"formula": "YbMoO4Cl", "space_group": "P-1", "property": "band gap and magnetic moments under pressure", "method": {"name": "r²SCAN, from cells of slightly less and more volume with the shape and atoms relaxed, at 0 K", "program": "dft", "known_error": "In our tests of r²SCAN on nine mostly stiff crystals without moments, the gap's dE/d ln V was on average 1.0 eV from the measured one and its dE/dP 7 meV per GPa, though a soft crystal's error per GPa can be many times that, and those tests say nothing of a magnet's slopes."}, "notes": ["The slopes leave out spin–orbit coupling, which can change them.", "The remaining notes are on the crystal's structure and ground state.", "r²SCAN binds trivalent Yb too weakly, by about 0.6 eV for each Yb atom beyond its usual error, and divalent YbCl₂ by 0.4, in our tests against measurement. It also puts Yb's filled 4f levels too high, which narrows the gap of a compound of divalent Yb or closes it.", "Beside the open 4f shell of trivalent Ce, Eu or Yb, the gap in r²SCAN usually opens at the 4f levels, and was 4 to 8 times too narrow in our tests on five oxides.", "r²SCAN can choose the wrong magnetic order, or give one to a crystal that really has none."], "caution": "The crystal's structure or ground state is in some doubt; see the notes after the results.", "values": {"gap_slope_with_pressure_meV_per_GPa": 36.2, "gap_slope_with_log_volume_eV": -2.28, "least_direct_gap_slope_with_log_volume_eV": -2.14, "log_moment_slope_with_log_volume": 0.03, "hydrostatic_bulk_modulus_GPa": 63.0}, "structure": {"cell": {"a": 5.9, "b": 6.506, "c": 6.856, "alpha": 73.89, "beta": 77.69, "gamma": 70.92}, "sites": [["Yb", "2i", 0.2424, 0.2006, 0.3657], ["Mo", "2i", 0.3815, 0.356, 0.7643], ["O", "2i", 0.0944, 0.5201, 0.6989], ["O", "2i", 0.3608, 0.251, 0.0292], ["O", "2i", 0.4197, 0.4775, 0.3077], ["O", "2i", 0.475, 0.1312, 0.63], ["Cl", "2i", 0.0007, 0.9652, 0.2716]], "relaxed_in": "r²SCAN", "starting_structure": "a calculated one from the Materials Project"}, "ground_state": {"method": "r²SCAN", "program": "dft", "energy_above_hull_meV_per_atom": 0, "band_gap_eV": 0.6, "band_gap_with_spin_orbit_eV": 0.59, "magnetic_order": "ferromagnetic", "kind_of_order_is_decided_in_this_method": false}, "notes_on_the_results": {"notes": ["With 2% less and more volume (steps of 0.02 in ln V), and the shape and atoms relaxed, in the same magnetic order, the pressure changes by +1.28 and −1.25 GPa, which is a bulk modulus of 63.0 GPa. Each 1% of volume changes a by 0.46%, b by 0.00% and c by 0.47%, and the angles too.", "The r²SCAN gap changes by +46 meV when squeezed and by −45 meV when stretched, so dE/d ln V is −2.28 eV and dE/dP is 36.2 meV per GPa.", "The least direct gap changes by +42 meV when squeezed and by −43 meV when stretched, so its dE/d ln V is −2.14 eV and its dE/dP is 34.0 meV per GPa.", "The integral of the spin density's size, which is 0.15 μB per atom, changes by −0.06% when squeezed and by +0.08% when stretched, so d ln m/d ln V is 0.03. The net moment doesn't change.", "The remaining notes are on the crystal's structure and ground state.", "The crystal's relaxation began in space group C2/m with 14 atoms in the primitive cell, and didn't keep that symmetry.", "Learned potentials relaxed some other structures of this formula and put them higher, and DFT didn't calculate them, so one may still be lower.", "The magnetic order is undecided, since the lowest states are too close to rank with confidence."]}, "run_times": {"this_property": ["r²SCAN relaxation in a fixed cell (28 atoms, 96 k-points, spin-polarised, 2 steps): 4.0 min on 32 vCPUs (AMD EPYC).", "r²SCAN relaxation in a fixed cell, 10 runs (28 atoms, 96 k-points, spin-polarised): from 8.4 min (4 steps) to 20 min (7 steps) on 16 vCPUs (AMD EPYC), summing to 2.5 h.", "r²SCAN single point, 3 runs (14 atoms, spin-polarised): from 2.0 min (175 k-points) to 2.5 min (192 k-points) on 16 vCPUs (AMD EPYC), summing to 6.5 min.", "r²SCAN single point with band energies, 3 runs (14 atoms, spin-polarised): from 94 s (175 k-points, bands at 70 k-points) to 2.6 min (192 k-points, bands at 69 k-points) on 16 vCPUs (AMD EPYC), summing to 6.4 min.", "Together these used 45 vCPU-hours."]}}